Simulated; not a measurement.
{"formula": "ScHf5C6", "space_group": "C2/m", "property": "orbital make-up of the electronic states", "method": {"name": "r²SCAN, with Löwdin's projections of the states", "program": "our DFT code", "known_error": "In our tests on 61 crystals, our DFT code and VASP agreed within 0.05 eV on a centre and 1 point on a share nine times in ten, but another choice of orbitals often changes a share by 10 to 60% of itself, and typically moves a centre by 0.1 eV, or by 0.3 for an early metal's d and 0.7 for a metal's p."}, "notes": ["Our DFT code projects the states on free atoms' orbitals, made orthogonal by Löwdin's method, and our own script averages over energy, so counts and shares are approximate.", "A shell's centre is the mean energy of the middle 80% of its filled states, over all its element's atoms, and its marks are the means around their 10% and 90% points. Its count includes its share of the bonds, so a formally empty shell has one too.", "Energies are from the Fermi level, and states are counted down to −17 eV. A shell may have gaps between its marks, so its centre is a mean and needn't be a level. Weight in a distant band can pull a mark far out, and the centre too.", "Densities of states are of both spins, and are converged to about 5%, except beside narrow peaks and in dips. Those at the Fermi level are averaged over about 0.1 eV, so beside a steep edge they take in its tail.", "The rest of the states lies in shells that aren't named, such as most elements' outer s, or in no orbital, as between the atoms. Most metals' empty p shells aren't projected on, so their neighbours' counts and shares take in part of that weight.", "The d shell of Sc is wide enough to take in part of the neighbours' states, so its weight in the filled states and at the Fermi level can be too high.", "These states are calculated without spin–orbit coupling, which would split Hf 5d."], "values": {"filled_shells": {"Sc 3d": {"electrons_per_atom": 1.8, "centre_eV": null, "lower_mark_eV": null, "upper_mark_eV": -0.6}, "Hf 5d": {"electrons_per_atom": 2.8, "centre_eV": null, "lower_mark_eV": null, "upper_mark_eV": -1.1}, "C 2p": {"electrons_per_atom": 3.3, "centre_eV": -2.26, "lower_mark_eV": -4.1, "upper_mark_eV": -0.8}}, "states_at_the_fermi_level_per_eV_per_atom": 0.23, "mean_states_per_eV_per_atom_in_ranges_from_the_fermi_level": {"−1.5 to 0 eV": 0.45, "−0.3 to 0 eV": 0.27, "0 to 0.3 eV": 0.17, "0 to 1.5 eV": 0.13}, "shares_at_the_fermi_level_percent": {"C 2p": 70, "Hf 5d": 21, "Sc 3d": 5, "the rest": 4}, "states_at_the_fermi_level_per_eV_per_atom_of_its_element": {"Sc 3d": 0.14, "Hf 5d": 0.11, "C 2p": 0.32}}, "structure": {"cell": {"a": 5.687, "b": 9.848, "c": 5.685, "beta": 109.49}, "sites": [["Sc", "2a", 0, 0, 0], ["Hf", "2d", 0, 0.5, 0.5], ["Hf", "4g", 0, 0.3329, 0], ["Hf", "4h", 0, 0.1658, 0.5], ["C", "4i", 0.253, 0, 0.7473], ["C", "8j", 0.2475, 0.3314, 0.7482]], "relaxed_in": "r²SCAN", "starting_structure": "a calculated one from the Alexandria database"}, "ground_state": {"method": "r²SCAN", "program": "our DFT code", "energy_above_hull_meV_per_atom": 21, "magnetic_order": "none"}, "notes_on_the_results": {"notes": ["Part of Sc 3d lies far down, among the s bands, which pull its lower mark down to −8.3 eV, and can pull its centre too, which comes out at −2.30 eV, so neither is given as a value.", "Part of Hf 5d lies far down, among the s bands, which pull its lower mark down to −9.8 eV, and can pull its centre too, which comes out at −3.28 eV, so neither is given as a value.", "Within 1.5 eV of the Fermi level the density of states, per eV and atom and averaged over about 0.1 eV, is highest (0.76) at the lower end of that range. Within 1.5 eV of the Fermi level it is lowest (0.11) at +0.35 eV."]}, "run_times": {"this_property": ["Our DFT code, r²SCAN single point with density of states (12 atoms, 448 k-points, 2,352-point k-mesh for the density of states): 51 s on 16 vCPUs (AMD EPYC)."]}}